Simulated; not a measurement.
{"material": "K₀.₅Ag₀.₅TaO₃/Ba₀.₅Pb₀.₅Zr₀.₅Ge₀.₅O₃ on PbSn₀.₇₅Ti₀.₂₅O₃(001)", "family": "junctions of perovskite oxides", "design": {"substrate": "PbSn0.75Ti0.25O3", "face": "001", "first": "K0.5Ag0.5TaO3", "second": "Ba0.5Pb0.5Zr0.5Ge0.5O3"}, "junction": "K₀.₅Ag₀.₅TaO₃/Ba₀.₅Pb₀.₅Zr₀.₅Ge₀.₅O₃ on PbSn₀.₇₅Ti₀.₂₅O₃(001)", "structure": "perovskite", "substrate": "PbSn₀.₇₅Ti₀.₂₅O₃", "face": "(001)", "method": {"program": "dft", "version": "0.2.0 for most permittivities and relaxations of superlattices", "settings": "PAW at 520 eV. Each layer is relaxed in r²SCAN as a strained bulk crystal. Its band edges are those of a dielectric-dependent hybrid, which is PBE0 with its share of exact exchange set once to the inverse of the layer's electronic permittivity in r²SCAN. r²SCAN adds the shifts from a finer k-mesh and from spin–orbit coupling. The potentials at the atoms of an r²SCAN superlattice line up the two layers, whose middles are held while the interfaces relax, and the barriers are the mean of its two interfaces'."}, "check_against_measurements": {"summary": "The barrier for holes was compared with five measured junctions (Schafranek et al., 2011; Treske et al., 2015; Baniecki et al., 2017; Kim et al., 2019; Hoffmann et al., 2026), which are too few for a verdict. Two of the five are photoemission values that their authors think 0.3 and 0.4 eV too small, and two more junctions were left out since laboratories disagree. Its mean error was 0.58 eV in a value, more than the measured values' mean size of 0.34 eV, and 0.43 eV in a change between two junctions, which beats predicting no change (0.73 eV) only through one of the five. Two barriers calculated as 1.1 eV were measured as 0.16 and 0.30 eV, and one calculated as −0.54 eV as 0.15 eV. HSE06, which hadn't been chosen beforehand, did better on the same five, with 0.37 eV in a value and 0.16 eV in a change. The barrier for electrons did worse than predicting no change, with a mean error of 1.2 eV on six junctions, whose values were derived from valence offsets and gaps, or from tunnelling fits that their authors call underestimates (Kim et al., 2017 and 2019; Cho et al., 2021). Alloys and the gaps are unchecked.", "properties": {"barrier for holes": {"bar": "missed, with too few cases, an error in a change of 0.43 eV, against a bar of 0.35 and 0.73 for predicting no change, and an error in a value of 0.58 eV, against a bar of 0.17", "least_change_taken_as_resolved": "0.75 eV"}}, "failed": {"barrier for electrons": "an error in a change of 0.83 eV, against a bar of 0.13 and 0.27 for predicting no change"}}, "warnings": "An alloy is one small ordered cell, the interfaces are undoped, and the atoms don't vibrate. Whether a layer could be grown, or would relax its strain, separate or take another structure, is untested. Each bulk layer keeps a centre of inversion, so a ferroelectric is calculated unpolarised. The superlattice's free planes can polarise. In five junctions with a titanate, barring their moves in the plane changed the r²SCAN line-up by up to 0.05 eV. Relaxed in the DFT code's r²SCAN, eleven alloys' lattice constants lay from 0.1% below to 0.8% above the interpolated ones, so an alloy's strains can be out by that much. Two B cations in equal amounts are in rock-salt order, whose gap may be far from a random alloy's. The layers share an AO plane at one interface and a BO₂ plane at the other, and the barriers are the mean of the two. Those planes leave no charge even where the cations' valences differ, so any electron gas is left out.", "definitions": "The barrier for electrons is the second layer's conduction edge less the first's, and that for holes is the first's valence edge less the second's. Of the four methods, the last is the result, and the only one that the check against measurements speaks of. The substrate only sets the lattice in the plane. Strain is positive under tension, against a lattice that in an alloy is interpolated linearly between calculated ones.", "barriers_from_the_first_layer_into_the_second_eV": {"r²SCAN": {"electrons": 1.658, "holes": -0.146}, "HSE06": {"electrons": 1.594, "holes": -0.322}, "dielectric-dependent hybrid": {"electrons": 1.595, "holes": -0.243}, "that hybrid with spin–orbit coupling": {"electrons": 1.139, "holes": -0.242}}, "calculated_alignment": "staggered (type II)", "layers": [{"material": "K₀.₅Ag₀.₅TaO₃", "is_an_ordered_model_of_an_alloy": true, "strains_along_the_cell_vectors_in_the_plane_percent": [2.0, 2.0], "principal_strains_in_the_plane_percent": [2.0, 2.0], "strain_along_the_growth_percent": -0.25, "mean_bonds_A": {"Ta–O": 2.004}, "mean_B_O_B_angles_degrees": {"in the plane": 179.9, "across the plane": 179.9}, "electronic_permittivity_r2scan": 5.36, "share_of_exact_exchange": 0.187, "orbitals_of_the_edges_r2scan": {"valence": {"O 2p": 0.849, "Ag 4d": 0.149}, "conduction": {"Ta 5d": 0.979, "Ag 4d": 0.019}}, "gap_eV": {"r²SCAN": 2.548, "HSE06": 3.515, "dielectric-dependent hybrid": 3.716, "that hybrid with spin–orbit coupling": 3.562}, "structure_before_relaxing_A": {"symbols": ["O", "O", "O", "O", "O", "O", "O", "O", "O", "O", "O", "O", "Ta", "Ta", "Ta", "Ta", "K", "Ag", "K", "Ag"], "cell": [[5.71, 0.0, 0.0], [0.0, 5.71, 0.0], [0.0, 0.0, 7.823457]], "positions": [[1.28475, 1.57025, -0.195581], [4.13975, 1.28475, 0.195581], [1.57025, 4.42525, -0.195581], [4.42525, 4.13975, 0.195581], [0.285508, 0.0, 1.955864], [2.569492, 2.855, 1.955864], [1.28475, 1.57025, 4.107309], [4.13975, 1.28475, 3.716148], [1.57025, 4.42525, 4.107309], [4.42525, 4.13975, 3.716148], [-0.285508, 0.0, 5.867593], [3.140508, 2.855, 5.867593], [0.0, 0.0, 0.0], [2.855, 2.855, 0.0], [0.0, 0.0, 3.911729], [2.855, 2.855, 3.911729], [2.855, 0.0, 1.955864], [0.0, 2.855, 1.955864], [2.855, 0.0, 5.867593], [0.0, 2.855, 5.867593]]}, "structure_after_relaxing_A": {"symbols": ["O", "O", "O", "O", "O", "O", "O", "O", "O", "O", "O", "O", "Ta", "Ta", "Ta", "Ta", "K", "Ag", "K", "Ag"], "cell": [[5.71, 0.0, 0.0], [0.0, 5.71, 0.0], [0.0, 0.0, 7.897261]], "positions": [[1.426903, 1.428096, 7.895348], [4.282912, 1.427915, 0.001408], [1.427088, 4.282085, 7.895853], [4.283097, 4.281904, 0.001913], [0.002087, 0.000449, 1.974315], [2.852125, 2.854673, 1.974315], [1.426903, 1.428096, 3.950543], [4.282912, 1.427915, 3.947223], [1.427088, 4.282085, 3.950039], [4.283097, 4.281904, 3.946718], [5.707913, -0.000449, 5.922946], [2.857875, 2.855327, 5.922946], [0.0, 0.0, 0.0], [2.855, 2.855, 0.0], [0.0, 0.0, 3.948631], [2.855, 2.855, 3.948631], [2.854835, 3.2e-05, 1.974315], [-0.000456, 2.855005, 1.974315], [2.855165, -3.2e-05, 5.922946], [0.000456, 2.854995, 5.922946]]}}, {"material": "Ba₀.₅Pb₀.₅Zr₀.₅Ge₀.₅O₃", "is_an_ordered_model_of_an_alloy": true, "strains_along_the_cell_vectors_in_the_plane_percent": [0.33, 0.33], "principal_strains_in_the_plane_percent": [0.33, 0.33], "strain_along_the_growth_percent": -0.68, "mean_bonds_A": {"Zr–O": 2.101, "Ge–O": 1.923}, "mean_B_O_B_angles_degrees": {"in the plane": 179.5, "across the plane": 180.0}, "electronic_permittivity_r2scan": 5.13, "share_of_exact_exchange": 0.195, "orbitals_of_the_edges_r2scan": {"valence": {"O 2p": 0.78, "Pb 6s": 0.215}, "conduction": {"O 2s": 0.066, "O 2p": 0.065, "Zr 5s": 0.005, "Zr 4d": 0.414, "Ge 4p": 0.041, "Ba 6s": 0.013, "Ba 5p": 0.006, "Pb 6p": 0.384}}, "gap_eV": {"r²SCAN": 4.06, "HSE06": 4.786, "dielectric-dependent hybrid": 5.067, "that hybrid with spin–orbit coupling": 4.459}, "structure_before_relaxing_A": {"symbols": ["O", "O", "O", "O", "O", "O", "O", "O", "O", "O", "O", "O", "Zr", "Ge", "Ge", "Zr", "Ba", "Pb", "Ba", "Pb"], "cell": [[5.71, 0.0, 0.0], [0.0, 5.71, 0.0], [0.0, 0.0, 8.031921]], "positions": [[1.28475, 1.57025, -0.200805], [4.13975, 1.28475, 0.200805], [1.57025, 4.42525, -0.200805], [4.42525, 4.13975, 0.200805], [0.28549, 0.0, 2.00798], [2.56951, 2.855, 2.00798], [1.28475, 1.57025, 4.216766], [4.13975, 1.28475, 3.815155], [1.57025, 4.42525, 4.216766], [4.42525, 4.13975, 3.815155], [-0.28549, 0.0, 6.023941], [3.14049, 2.855, 6.023941], [0.0, 0.0, 0.0], [2.855, 2.855, 0.0], [0.0, 0.0, 4.015961], [2.855, 2.855, 4.015961], [2.855, 0.0, 2.00798], [0.0, 2.855, 2.00798], [2.855, 0.0, 6.023941], [0.0, 2.855, 6.023941]]}, "structure_after_relaxing_A": {"symbols": ["O", "O", "O", "O", "O", "O", "O", "O", "O", "O", "O", "O", "Zr", "Ge", "Ge", "Zr", "Ba", "Pb", "Ba", "Pb"], "cell": [[5.71, 0.0, 0.0], [0.0, 5.71, 0.0], [0.00066, -9.1e-05, 7.993206]], "positions": [[1.483461, 1.496512, 7.993325], [4.227096, 1.496526, 0.000264], [1.483564, 4.213384, 7.992942], [4.227199, 4.213397, -0.00012], [0.000445, -0.000584, 2.090394], [2.854585, 2.855236, 1.906171], [1.358642, 1.372166, 3.996483], [4.35173, 1.371901, 3.996306], [1.358931, 4.338008, 3.996899], [4.352019, 4.337744, 3.996723], [5.710216, 0.000493, 5.902811], [2.856075, 2.854674, 6.087035], [0.0, -0.0, 0.0], [2.855, 2.855, 0.0], [0.00033, -4.5e-05, 3.996603], [2.85533, 2.854955, 3.996603], [2.855462, -0.000107, 1.998289], [0.000813, 2.855016, 1.998403], [2.855198, 1.7e-05, 5.994917], [-0.000153, 2.854893, 5.994803]]}}], "superlattice": {"thicknesses_A": {"Ba₀.₅Pb₀.₅Zr₀.₅Ge₀.₅O₃": 22.0, "K₀.₅Ag₀.₅TaO₃": 25.7}, "atoms_held": [1, 3, 6, 8, 11, 14, 17, 20, 23, 26, 29, 31, 34, 36, 39, 42, 45, 48, 51, 53, 56, 59, 63, 66, 70, 73, 76, 79, 82, 85, 89, 92, 95, 98, 102, 105, 108, 111, 115, 118], "structure_before_relaxing_A": {"symbols": ["O", "O", "O", "O", "O", "O", "O", "O", "O", "O", "O", "O", "O", "O", "O", "O", "O", "O", "O", "O", "O", "O", "O", "O", "O", "O", "O", "O", "O", "O", "O", "O", "O", "Zr", "Zr", "Zr", "Ge", "Ge", "Ge", "Ge", "Ge", "Zr", "Zr", "Zr", "Ba", "Ba", "Ba", "Pb", "Pb", "Pb", "Ba", "Ba", "Pb", "Pb", "Pb", "O", "O", "O", "O", "O", "O", "O", "O", "O", "O", "O", "O", "O", "O", "O", "O", "O", "O", "O", "O", "O", "O", "O", "O", "O", "O", "O", "O", "O", "O", "O", "O", "O", "O", "O", "O", "O", "O", "O", "Ta", "Ta", "Ta", "Ta", "Ta", "Ta", "Ta", "Ta", "Ta", "Ta", "Ta", "Ta", "Ta", "K", "K", "K", "Ag", "Ag", "Ag", "K", "K", "K", "K", "Ag", "Ag", "Ag"], "cell": [[5.71, 0.0, 0.0], [0.0, 5.71, 0.0], [0.001815, -0.00025, 47.647415]], "positions": [[1.482801, 1.496603, 0.000119], [1.483461, 1.496512, 7.993325], [1.484121, 1.496421, 15.986531], [4.227756, 1.496435, 7.99347], [4.228416, 1.496344, 15.986676], [1.484719, 4.213224, 47.647151], [1.483564, 4.213384, 7.992942], [1.484224, 4.213293, 15.986148], [4.227859, 4.213306, 7.993086], [4.228519, 4.213215, 15.986292], [0.000445, 5.709416, 2.090394], [0.001105, 5.709325, 10.0836], [0.001765, 5.709234, 18.076806], [2.854585, 2.855236, 1.906171], [2.855245, 2.855145, 9.899377], [2.855905, 2.855054, 17.892583], [1.358642, 1.372166, 3.996483], [1.359302, 1.372075, 11.989689], [1.359962, 1.371984, 19.982895], [4.35173, 1.371901, 3.996306], [4.35239, 1.37181, 11.989512], [4.35305, 1.371719, 19.982718], [1.358931, 4.338008, 3.996899], [1.359591, 4.337917, 11.990105], [1.360251, 4.337826, 19.983311], [4.352019, 4.337744, 3.996723], [4.352679, 4.337653, 11.989929], [4.353339, 4.337562, 19.983135], [5.710216, 0.000493, 5.902811], [0.000876, 0.000402, 13.896017], [2.856075, 2.854674, 6.087035], [2.856735, 2.854583, 14.080241], [2.857395, 2.854492, 22.073447], [-0.0, -0.0, 0.0], [0.00066, 5.709909, 7.993206], [0.00132, 5.709818, 15.986412], [2.85566, 2.854909, 7.993206], [2.85632, 2.854818, 15.986412], [0.00033, 5.709955, 3.996603], [0.00099, 5.709864, 11.989809], [0.00165, 5.709773, 19.983015], [2.85533, 2.854955, 3.996603], [2.85599, 2.854864, 11.989809], [2.85665, 2.854773, 19.983015], [2.855462, 5.709893, 1.998289], [2.856122, 5.709802, 9.991495], [2.856782, 5.709711, 17.984701], [0.000813, 2.855016, 1.998403], [0.001473, 2.854925, 9.991609], [0.002133, 2.854834, 17.984815], [2.855198, 1.7e-05, 5.994917], [2.855858, 5.709926, 13.988123], [5.709847, 2.854893, 5.994803], [5.710507, 2.854802, 13.988009], [0.001167, 2.854711, 21.981215], [1.428718, 1.427846, 23.953719], [1.428718, 1.427846, 31.85098], [1.428718, 1.427846, 39.748241], [4.284727, 1.427665, 23.95704], [4.284727, 1.427665, 31.854301], [4.284727, 1.427665, 39.751562], [4.282912, 1.427915, 0.001408], [1.428903, 4.281835, 23.954224], [1.428903, 4.281835, 31.851485], [1.428903, 4.281835, 39.748746], [4.284912, 4.281654, 23.957545], [4.284912, 4.281654, 31.854806], [4.284912, 4.281654, 39.752067], [4.283097, 4.281904, 0.001913], [0.003902, 0.000199, 25.929947], [0.003902, 0.000199, 33.827208], [0.003902, 0.000199, 41.724469], [2.85394, 2.854423, 25.929947], [2.85394, 2.854423, 33.827208], [2.85394, 2.854423, 41.724469], [1.428718, 1.427846, 27.906175], [1.428718, 1.427846, 35.803436], [1.428718, 1.427846, 43.700697], [4.284727, 1.427665, 27.902855], [4.284727, 1.427665, 35.800116], [4.284727, 1.427665, 43.697377], [1.428903, 4.281835, 27.905671], [1.428903, 4.281835, 35.802932], [1.428903, 4.281835, 43.700193], [4.284912, 4.281654, 27.90235], [4.284912, 4.281654, 35.799611], [4.284912, 4.281654, 43.696872], [5.709728, 5.709301, 21.981317], [5.709728, 5.709301, 29.878578], [5.709728, 5.709301, 37.775839], [5.709728, 5.709301, 45.6731], [2.85969, 2.855077, 29.878578], [2.85969, 2.855077, 37.775839], [2.85969, 2.855077, 45.6731], [0.001815, 5.70975, 23.955632], [0.001815, 5.70975, 31.852893], [0.001815, 5.70975, 39.750154], [2.856815, 2.85475, 23.955632], [2.856815, 2.85475, 31.852893], [2.856815, 2.85475, 39.750154], [2.855, 2.855, -0.0], [0.001815, 5.70975, 27.904263], [0.001815, 5.70975, 35.801524], [0.001815, 5.70975, 43.698785], [2.856815, 2.85475, 27.904263], [2.856815, 2.85475, 35.801524], [2.856815, 2.85475, 43.698785], [2.85665, 5.709782, 25.929947], [2.85665, 5.709782, 33.827208], [2.85665, -0.000218, 41.724469], [0.001359, 2.854755, 25.929947], [0.001359, 2.854755, 33.827208], [5.711359, 2.854755, 41.724469], [2.85698, 5.709718, 21.981317], [2.85698, 5.709718, 29.878578], [2.85698, 5.709718, 37.775839], [2.85698, 5.709718, 45.6731], [0.002271, 2.854745, 29.878578], [0.002271, 2.854745, 37.775839], [0.002271, 2.854745, 45.6731]]}, "structure_after_relaxing_A": {"symbols": ["O", "O", "O", "O", "O", "O", "O", "O", "O", "O", "O", "O", "O", "O", "O", "O", "O", "O", "O", "O", "O", "O", "O", "O", "O", "O", "O", "O", "O", "O", "O", "O", "O", "Zr", "Zr", "Zr", "Ge", "Ge", "Ge", "Ge", "Ge", "Zr", "Zr", "Zr", "Ba", "Ba", "Ba", "Pb", "Pb", "Pb", "Ba", "Ba", "Pb", "Pb", "Pb", "O", "O", "O", "O", "O", "O", "O", "O", "O", "O", "O", "O", "O", "O", "O", "O", "O", "O", "O", "O", "O", "O", "O", "O", "O", "O", "O", "O", "O", "O", "O", "O", "O", "O", "O", "O", "O", "O", "O", "Ta", "Ta", "Ta", "Ta", "Ta", "Ta", "Ta", "Ta", "Ta", "Ta", "Ta", "Ta", "Ta", "K", "K", "K", "Ag", "Ag", "Ag", "K", "K", "K", "K", "Ag", "Ag", "Ag"], "cell": [[5.71, 0.0, 0.0], [0.0, 5.71, 0.0], [0.001815, -0.00025, 47.647415]], "positions": [[1.517608, 1.419163, 0.069065], [1.483461, 1.496512, 7.993325], [1.484847, 1.495723, 15.98796], [4.227756, 1.496435, 7.99347], [4.227505, 1.495728, 15.988216], [1.431659, 4.205198, 47.719368], [1.483564, 4.213384, 7.992942], [1.484802, 4.214017, 15.987188], [4.227859, 4.213306, 7.993086], [4.22754, 4.214045, 15.987411], [-0.003028, 5.707879, 2.134275], [0.001105, 5.709325, 10.0836], [0.001469, 5.710129, 18.079205], [2.867517, 2.858056, 1.990703], [2.855245, 2.855145, 9.899377], [2.855767, 2.855742, 17.884263], [1.353731, 1.377525, 4.031642], [1.359302, 1.372075, 11.989689], [1.335153, 1.388423, 19.990256], [4.353014, 1.377115, 4.030507], [4.35239, 1.37181, 11.989512], [4.377785, 1.388447, 19.990022], [1.356462, 4.335707, 4.033544], [1.359591, 4.337917, 11.990105], [1.334984, 4.322408, 19.991636], [4.355478, 4.330918, 4.034086], [4.352679, 4.337653, 11.989929], [4.377905, 4.322437, 19.991491], [5.709187, 0.002272, 5.918533], [0.000876, 0.000402, 13.896017], [2.856137, 2.854348, 6.119801], [2.856735, 2.854583, 14.080241], [2.856425, 2.855556, 22.031285], [-0.001555, 0.001231, -0.005102], [0.00066, 5.709909, 7.993206], [0.001139, 5.70966, 15.991366], [2.85566, 2.854909, 7.993206], [2.856227, 2.854995, 15.983195], [-0.000657, 5.710094, 4.015935], [0.00099, 5.709864, 11.989809], [0.001451, 5.711113, 19.998978], [2.849282, 2.85593, 4.047792], [2.85599, 2.854864, 11.989809], [2.856502, 2.854778, 19.969075], [2.853435, 5.710265, 2.035589], [2.856122, 5.709802, 9.991495], [2.856358, 5.709622, 18.012611], [-0.02392, 2.854517, 2.10975], [0.001473, 2.854925, 9.991609], [0.002017, 2.853703, 17.954619], [2.85507, 0.000318, 6.012808], [2.855858, 5.709926, 13.988123], [5.706226, 2.853998, 6.032755], [5.710507, 2.854802, 13.988009], [0.002511, 2.861174, 21.767042], [1.423186, 1.432207, 23.956122], [1.428718, 1.427846, 31.85098], [1.429273, 1.430369, 39.735814], [4.290048, 1.432219, 23.956738], [4.284727, 1.427665, 31.854301], [4.284532, 1.430181, 39.737366], [4.287069, 1.509549, 0.073997], [1.423214, 4.278984, 23.95565], [1.428903, 4.281835, 31.851485], [1.430339, 4.281257, 39.733329], [4.289954, 4.279047, 23.956295], [4.284912, 4.281654, 31.854806], [4.283491, 4.281452, 39.735321], [4.200829, 4.28705, 0.059871], [0.00231, 9.9e-05, 25.919231], [0.003902, 0.000199, 33.827208], [0.002739, -0.003792, 41.694015], [2.855769, 2.855347, 25.946621], [2.85394, 2.854423, 33.827208], [2.856815, 2.859114, 41.69843], [1.429415, 1.427951, 27.907154], [1.428718, 1.427846, 35.803436], [1.430856, 1.433793, 43.654672], [4.2844, 1.428105, 27.905647], [4.284727, 1.427665, 35.800116], [4.279628, 1.431022, 43.656464], [1.429245, 4.281828, 27.907099], [1.428903, 4.281835, 35.802932], [1.432294, 4.27887, 43.662914], [4.284437, 4.281818, 27.905566], [4.284912, 4.281654, 35.799611], [4.281384, 4.278651, 43.661778], [5.711413, 5.709204, 21.952547], [5.710421, 5.709618, 29.876384], [5.709728, 5.709301, 37.775839], [5.714468, 5.717914, 45.599972], [2.858692, 2.855, 29.883254], [2.85969, 2.855077, 37.775839], [2.856873, 2.851295, 45.637037], [0.001827, 5.711104, 23.923014], [0.001815, 5.70975, 31.852893], [0.002539, 5.711655, 39.741163], [2.856721, 2.85538, 23.982546], [2.856815, 2.85475, 31.852893], [2.857917, 2.856916, 39.729415], [2.85105, 2.855976, -0.068328], [0.001915, 5.709644, 27.89301], [0.001815, 5.70975, 35.801524], [-0.001502, 5.712702, 43.674671], [2.857117, 2.854714, 27.916851], [2.856815, 2.85475, 35.801524], [2.852778, 2.857404, 43.644906], [2.856741, 5.710003, 25.932105], [2.85665, 5.709782, 33.827208], [2.856283, 0.000413, 41.695823], [0.002147, 2.855375, 25.962905], [0.001359, 2.854755, 33.827208], [5.711381, 2.856077, 41.686798], [2.856597, 5.710195, 21.952798], [2.856914, 5.709798, 29.879179], [2.85698, 5.709718, 37.775839], [2.856387, 5.710393, 45.624966], [0.002517, 2.854446, 29.886404], [0.002271, 2.854745, 37.775839], [-0.00542, 2.852834, 45.588619]]}}, "run_times": ["r²SCAN relaxation of a strained layer in the DFT code, 4 runs (20 atoms): 25 to 103 s each on 16 vCPUs (AMD EPYC, Intel Xeon).", "r²SCAN bands and permittivity of a strained layer in the DFT code, 2 runs (20 atoms): 136 to 292 s each on 16 vCPUs (Intel Xeon).", "r²SCAN, HSE06, dielectric-dependent hybrid and spin–orbit levels of a strained layer in the DFT code, 2 runs (20 atoms): 186 to 242 s each on 16 vCPUs (Intel Xeon).", "r²SCAN relaxation of the superlattice (120 atoms): 344 s on 16 vCPUs (Intel Xeon)."]}